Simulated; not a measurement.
{"formula": "SiO2", "space_group": "C2/c", "property": "point defect", "of": {"defect": "P on Si's site", "site": ["Si", "8f", 0.1666, 0.2518, 0.1533]}, "method": {"name": "HSE06 supercell at one k-point, with the atoms held where r²SCAN left them after a search in PBEsol, and corrected for its size", "program": "VASP 6.6.1, with our DFT code for the band gap and the permittivities, and pydefect 0.10.1 for the correction", "known_error": "Twenty donors' levels were 0.13 eV from measured ones on average, but the eight deeper than 0.1 eV were 0.3 off and the worst 1.2."}, "notes": ["Charges from +1 to −1 were calculated, in a supercell of 72 atoms whose images lie 9.7 Å apart. There, at one mean-value k-point, away from Γ, VASP relaxed twelve defect structures with PBEsol, and then, with r²SCAN, the best at each charge that the defect held. A relaxation stops, often at its first step in the second functional, once it is predicted to gain under 4 meV more in the first or 8 meV in the second, and that gain is counted. One that runs out of steps may have up to 50 meV left. The size correction (after Kumagai and Oba) uses a static permittivity of 4.2 to 4.6 by axis. Of two sites it is on the one that is lowest at a charge of +1, by 0.04 eV in PBEsol. Its other charges were started only there, and on another site its levels may differ.", "Only the nearest neighbours are listed, so longer bonds may be left out.", "The remaining notes are on the crystal's structure and ground state.", "The gap in r²SCAN is typically 20 to 30% too narrow, by our tests."], "caution": "Some of these results are doubtful; see the notes after them.", "structure": {"cell": {"a": 13.786, "b": 4.867, "c": 8.708, "beta": 128.84}, "sites": [["Si", "4e", 0, 0.0317, 0.25], ["Si", "8f", 0.1666, 0.2518, 0.1533], ["O", "8f", 0.0638, 0.2249, 0.1853], ["O", "8f", 0.1059, 0.1607, 0.9315], ["O", "8f", 0.2121, 0.4331, 0.6867]], "relaxed_in": "r²SCAN", "starting_structure": "a measured one from the Crystallography Open Database"}, "values": {"host_band_gap_eV": 7.77, "stable_charges": [1, -1], "transition_levels": [{"charges": "+1/-1", "above_valence_band_eV": 6.1, "below_conduction_band_eV": 1.67}]}, "ground_state": {"method": "r²SCAN", "program": "our DFT code", "energy_above_hull_meV_per_atom": 0, "magnetic_order": "none"}, "notes_on_the_results": {"notes": ["VASP then ran HSE06 on three of the defect's structures and on the perfect cell, with the atoms held. Those are the states that were stable in r²SCAN or might become so, and the hybrid hasn't tested any other charge. The valence-band top is the perfect cell's highest level, moved by r²SCAN's step from its k-point to the true top, and the gap of 7.8 eV is HSE06's by our DFT code.", "As the Fermi level rises through the gap, the defect's charge goes from +1 to −1. (+1/−1) lies 6.10 eV above the valence-band top and 1.67 eV below the conduction-band bottom. It takes more than one electron at once (negative U), and there the charge 0 lies 0.31 eV higher.", "Counting from the valence-band top, the study from r²SCAN's energies, in the same gap, has (+1/−1) at 6.07 eV.", "At a charge of +1, it has 4 O at 1.53 Å, where Si had 4 O at 1.61 Å. At a charge of −1, it has 4 O at 1.64 to 1.95 Å, where Si had 4 O at 1.61 Å, and lies 0.5 Å off the site, and one O atom has moved 0.8 Å off its site.", "HSE06 often makes so wide a gap too narrow, by a few tenths of an eV or, in the widest, by over 2 eV, so levels may lie further from one edge or both than is given, and one just inside the true gap may be missed.", "Another form of this crystal is 2 meV per atom lower, so this one may be unstable to a distortion that this supercell can't hold."]}, "run_times": {"this_property": ["Our DFT code, r²SCAN single point (18 atoms, 45 k-points): 8 s on 4 vCPUs (AMD EPYC).", "Our DFT code, HSE06 single point with band energies (18 atoms, 30 k-points, bands at 1 k-point): 49 s on 16 vCPUs (AMD EPYC).", "Our DFT code, r²SCAN single point with band energies (18 atoms, 108 k-points, bands at 4 k-points): 11 s on 4 vCPUs (AMD EPYC).", "Our DFT code, r²SCAN DFPT Γ-point phonons, permittivity and Born charges with their ground state (18 atoms, 45 k-points, further k-points of its own for the field's response): 22 s on 16 vCPUs (AMD EPYC).", "pydefect, finite-size charge corrections, 13 runs: 2 to 3 s each on 4 vCPUs (Intel Xeon), summing to 29 s.", "Its runs, timed or not, include those on the perfect crystal, and the semilocal search for the defect's structures."]}}